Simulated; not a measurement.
{"formula": "V2RuRh", "space_group": "C2/m", "property": "plasma frequency and Fermi velocity", "method": {"name": "r²SCAN", "program": "The DFT code and BoltzTraP2 26.3.1", "known_error": "In our tests on 28 metals, its plasma frequencies missed the measured ones by 13% in the median and were mostly too high, most of all in the magnets Fe and FeSn, at 1.7 and 2.6 times the measured."}, "notes": ["BoltzTraP2 interpolated the bands from 6014 irreducible k-points. The sums over the Fermi surface are at 300 K, without spin–orbit coupling. The plasma frequency is Drude's, unscreened. All electrons are taken to have one mean free path λ, which isn't calculated. Correlations that make electrons heavier are left out.", "These are the figures of the magnetic order that is given, and can change much with that order.", "The remaining notes are on the crystal's structure and ground state.", "r²SCAN can give a metal moments that are too large, or that the real one lacks, and can choose the wrong order."], "structure": {"cell": {"a": 8.77, "b": 5.661, "c": 4.376, "beta": 97.27}, "sites": [["V", "8j", 0.1073, 0.246, 0.2152], ["Ru", "4i", 0.1407, 0, 0.7224], ["Rh", "4i", 0.3598, 0, 0.2842]], "relaxed_in": "r²SCAN", "starting_structure": "a calculated one from the Alexandria database"}, "values": {"plasma_frequency_eV": 3.33, "rms_fermi_velocity_1e5_m_per_s": 3.58, "resistivity_times_mean_free_path_1e-16_ohm_m2": 18.3, "lowest_plasma_frequency_eV": 2.87, "highest_plasma_frequency_eV": 3.95, "resistivity_times_mean_free_path_along_best_axis_1e-16_ohm_m2": 13.5, "resistivity_times_mean_free_path_along_worst_axis_1e-16_ohm_m2": 23.8}, "ground_state": {"method": "r²SCAN", "program": "dft", "energy_above_hull_meV_per_atom": 5, "magnetic_order": "antiferromagnetic"}, "notes_on_the_results": {"notes": ["The plasma frequency is 3.95 eV along b, 3.08 at 19° from [10−1] and 2.87 at 18° from [101], with a root mean square of 3.33. On their own k-mesh, these sums have 0.45 states per eV and atom at the Fermi level.", "The resistivity times λ is 13.5 × 10⁻¹⁶ Ω m² along b, 20.9 at 28° from [10−1] and 23.8 at 9° from [101], with a harmonic mean of 18.3."]}, "run_times": {"this_property": ["r²SCAN single point with band energies, 28 runs (16 atoms, 500 k-points, spin-polarised): from 38 s (bands at 94 k-points) to 98 s (bands at 401 k-points) on 16 vCPUs, summing to 32 min.", "BoltzTraP2, band interpolation and Boltzmann transport, 4 runs (16 atoms, 16 bands): from 5 s (94 irreducible k-points) to 19 s (1,963 irreducible k-points) on 4 vCPUs (AMD EPYC), summing to 35 s.", "BoltzTraP2, band interpolation and Boltzmann transport (16 atoms, 16 bands, 6,014 irreducible k-points): 99 s on 32 vCPUs (AMD EPYC).", "Together these used 9.5 vCPU-hours."]}}